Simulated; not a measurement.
{"formula": "LiPaNpO6", "space_group": "P-31c", "property": "refractive index and optical absorption", "method": {"name": "r²SCAN by independent particles, moved to HSE06's gap, without excitons, local fields, phonons or spin–orbit coupling", "program": "dft", "known_error": "We have no test on magnets, and in our tests on 54 other crystals with direct gaps over 1.2 eV, it missed the refractive index measured below the gap by 3% on average."}, "notes": ["Spin–orbit coupling, which is left out, splits a partly filled f shell, and may change the gap and this spectrum markedly.", "The onsets share the error of HSE06's gap. We have no test on such magnets, and in our tests on four magnetic dioxides of actinides HSE06 missed the measured gap by 0.3 eV on average.", "The remaining notes are on the crystal's structure and ground state.", "Few compounds of Pa have been made, so a missing competing phase is likelier than usual.", "A partly filled 5f shell has several states in r²SCAN, and a calculation can end in one that is up to 0.1 eV per atom above the lowest, with another gap and another ranking of the magnetic orders.", "The ground state's moments on neptunium are the spins alone, without the orbital moments that spin–orbit coupling brings. The real moments on neptunium, and their order, may be quite different, or they may vanish.", "r²SCAN puts the filled 5f levels of neptunium too high and the empty ones too low, so the real gap may be much wider than r²SCAN's, as it was by 1.5 to 2 eV in our tests of three dioxides.", "With spin–orbit coupling a gap in r²SCAN is usually too narrow, so it needn't be nearer the real one than the gap without.", "r²SCAN can choose the wrong magnetic order, or give one to a crystal that really has none."], "caution": "Some of these results are doubtful; see the notes after them.", "values": {"refractive_index_at_long_wavelengths": 2.21, "electronic_permittivity": 4.9, "refractive_index_at_589_nm": 2.29, "refractive_index_at_589_nm_by_polarisation": {"across c": 2.29, "along c": 2.31}, "birefringence_at_long_wavelengths": 0.022, "birefringence_at_589_nm": 0.027, "abbe_number": 20, "onset_of_direct_absorption_at_1_per_μm_eV": 3.65, "onset_above_band_gap_eV": 0.14, "onset_of_direct_absorption_at_10_per_μm_eV": 4.1, "direct_absorption_at_589_nm_per_μm": 0, "efficiency_of_an_ideal_solar_cell_0.5_μm_thick_by_direct_absorption_percent": 0.4}, "structure": {"cell": {"a": 5.276, "c": 9.813}, "sites": [["Li", "2c", "1/3", "2/3", 0.25], ["Pa", "2b", 0, 0, 0], ["Np", "2d", "2/3", "1/3", 0.25], ["O", "12i", 0.013, 0.3419, 0.6317]], "relaxed_in": "r²SCAN", "starting_structure": "a calculated one from the Alexandria database"}, "ground_state": {"method": "r²SCAN", "program": "dft", "energy_above_hull_meV_per_atom": 43, "magnetic_order": "antiferromagnetic", "kind_of_order_is_decided_in_this_method": false}, "notes_on_the_results": {"notes": ["Every transition is moved up by 1.45 eV, which makes the least direct gap 3.61 eV, as in HSE06. The band gap in HSE06 is 3.51 eV, and without phonons nothing is absorbed between the two.", "The transition across r²SCAN's least direct gap, at M, is forbidden or nearly so: its Kane energy 2|p|²/m is under 0.01 eV. No transition at that point up to 3.0 eV higher has a mean Kane energy of 1 eV.", "Some polarisation reaches 1 per μm at 3.64 eV, but from 3.73 to 3.90 eV none does, and only at 3.97 eV do they all. By axis, it is first reached at 3.64 eV across c and 3.90 eV along c. In between, the strongest absorption falls back to 0.09 per μm, at 3.87 eV.", "Up to 11 eV, the mean ε₂, smoothed by 0.1 eV, has peaks of 5.6 at 5.3 eV and 5.7 at 7.2 eV.", "In a magnet one shift for all transitions is crude, and those within an ion's own shell, which colour many such crystals, are missing. With Pa and Np, spin–orbit coupling could lower the edge by anything from almost nothing to about 1.2 eV, and no value from this spectrum is corrected for that. If p, d or f levels of Pa and Np form a band edge, spin–orbit coupling mixes them, which can brighten a weak or forbidden transition, though not one that parity forbids, and can shrink the spread between polarisations. r²SCAN misplaces the f levels of Pa and Np, so the transitions from or to them are unreliable.", "A weaker band lies below the main absorption, and the onset at 1 per μm may be either's.", "The remaining notes are on the crystal's structure and ground state.", "The magnetic order is undecided, since the lowest states are too close to rank with confidence."]}, "run_times": {"this_property": ["HSE06 single point with band energies, 2 runs (18 atoms, 48 k-points, bands at 3 k-points, spin-polarised): 3.6 to 4.0 min each on 16 vCPUs (Intel Xeon).", "PBEsol+U single point, 2 runs (18 atoms, 12 k-points, spin-polarised): 16 to 26 s each on 4 vCPUs (Intel Xeon).", "PBEsol+U search for the lowest filling of the orbitals (18 atoms, 12 k-points, spin-polarised, light settings): 53 s on 4 vCPUs (Intel Xeon).", "r²SCAN single point with independent-particle optics, 2 runs (18 atoms, 196 k-points, spin-polarised): 44 s (1 k-point for the optics, 74 empty bands) and 7.6 min (101 empty bands, k·p interpolation between the k-points) on 16 vCPUs (Intel Xeon).", "Together these used 4.4 vCPU-hours."]}}